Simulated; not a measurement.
{"formula": "SrCu3O4", "space_group": "Cmmm", "property": "surface energy and band edges", "of": {"face": "(0 0 1)", "termination": "half a plane of Sr, with Cu3O4 at 1.78 Å beneath it as cut"}, "method": {"name": "r²SCAN on a slab, with HSE06 for the band edges that are marked so", "program": "dft", "known_error": "Magnets with a gap are untested, and on ten faces of other crystals ionisation energies were on average 0.8 eV too low in r²SCAN and 0.4 eV off in HSE06, and up to 1.7 and 1.1 too low."}, "notes": ["The slab was started in the crystal's magnetic order, and no other was tried at the face.", "The moments are sizes, for each element's outermost atoms, however deep those lie. Each is within a sphere whose radius is about 0.4 of its atom's shortest bond, so a change in that bond at the face changes the value by that alone.", "The cut leaves half of one plane on each side, and a face that ends in a whole plane can have very different values.", "The cut breaks 13.4 Sr–O (2.64 Å) bonds per nm², for the two new faces together.", "The slab's atoms weren't shaken in DFT, so any distortion that orders the orbitals at the face may have been missed. In our tests with a U on six faces whose ions have a choice of orbitals, shaking lowered two surface energies, by 12 and 23%.", "The slab is bare and stoichiometric. A learned potential (PET-OMat) chose its cut and starting positions, from which r²SCAN relaxed it, with its middle held. A reconstruction may have been missed.", "The remaining notes are on the crystal's structure and ground state.", "r²SCAN can choose the wrong magnetic order, or give one to a crystal that really has none."], "caution": "The crystal's structure or ground state is in some doubt; see the notes after the results.", "structure": {"cell": {"a": 5.469, "b": 10.918, "c": 3.56}, "sites": [["Sr", "2a", 0, 0, 0], ["Cu", "2c", 0.5, 0, 0.5], ["Cu", "4j", 0, 0.249, 0.5], ["O", "8q", 0.2525, 0.126, 0.5]], "relaxed_in": "r²SCAN", "starting_structure": "a calculated one, made by putting other elements into a structure from the Materials Project or the Crystallography Open Database and relaxing it with the learned potential PET-OMat", "slab": {"atoms": 96, "thickness_A": 21.4, "surface_cell": {"a": 6.11, "b": 9.85, "gamma": 83.0}}}, "values": {"surface_energy_J_per_m2": 0.7, "ionisation_energy_eV": 2.18, "electron_affinity_eV": 1.53, "ionisation_energy_hse06_eV": 2.92, "electron_affinity_hse06_eV": 0.13, "gap_at_face_eV": 0.65, "tensile_surface_stress_averaged_over_directions_N_per_m": -0.3, "outer_atoms_move_out_from_slab_middle_A": {"Sr": -0.23}, "moment_within_spheres_of_topmost_atoms_μB": {"Cu": 0.54}, "their_moment_within_spheres_in_the_crystal_μB": {"Cu": 0.54}}, "ground_state": {"method": "r²SCAN", "program": "dft", "energy_above_hull_meV_per_atom": 27, "magnetic_order": "antiferromagnetic"}, "notes_on_the_results": {"notes": ["The remaining notes are on the crystal's structure and ground state.", "Without a U, the gap in r²SCAN of a compound with moments on an open d shell can be several times too narrow."]}, "run_times": {"this_property": ["The learned potential PET-OMat, first guess at the structure, which DFT may not use (16 atoms): 9 s on 4 vCPUs (AMD EPYC).", "The learned potential PET-OMat, screening and relaxations of candidate slabs, 4 runs: from 55 s (at most 96 atoms, 1 face) to 6.0 min (at most 96 atoms, 13 faces) on 16 vCPUs, summing to 9.4 min.", "r²SCAN relaxation in a fixed cell, 6 runs (spin-polarised, cell with vacuum): from 95 s (64 atoms, 8 k-points, 5 steps) to 6.6 min (144 atoms, 8 k-points, 4 steps) on 16 vCPUs (AMD EPYC), summing to 20 min.", "r²SCAN single point, 12 runs (spin-polarised): from 24 s (16 atoms, 180 k-points) to 3.0 min (96 atoms, 15 k-points, cell with vacuum) on 16 vCPUs (AMD EPYC), summing to 18 min.", "r²SCAN single point with band energies, 3 runs (spin-polarised, cell with vacuum): from 4.3 min (96 atoms, 15 k-points, bands at 17 k-points) to 8.8 min (144 atoms, 8 k-points, bands at 14 k-points) on 16 vCPUs (AMD EPYC), summing to 18 min.", "r²SCAN single point with band energies, 2 runs (16 atoms, bands at 1 k-point, spin-polarised): 18 s (45 k-points) and 34 s (108 k-points) on 4 vCPUs (AMD EPYC).", "HSE06 single point with band energies (16 atoms, 45 k-points, bands at 4 k-points, spin-polarised): 81 s on 16 vCPUs (AMD EPYC).", "HSE06 single point, 2 runs (64 atoms, 6 k-points, spin-polarised, cell with vacuum): 93 min to 1.7 h each on 32 vCPUs (AMD EPYC).", "HSE06 single point, with its SCF unconverged, 3 runs (6 k-points, spin-polarised, cell with vacuum): from 25 min (64 atoms) to 1.8 h (96 atoms) on 32 vCPUs, summing to 3.1 h.", "Together these used 222 vCPU-hours.", "These runs were for 3 cuts of its faces together."]}}